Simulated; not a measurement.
{"formula": "Ta14NbMo", "space_group": "Cmmm", "property": "plasma frequency and Fermi velocity", "method": {"name": "r²SCAN", "program": "The DFT code and BoltzTraP2 26.3.1", "known_error": "In our tests on 28 metals, its plasma frequencies missed the measured ones by 13% in the median and were mostly too high, most of all in the magnets Fe and FeSn, at 1.7 and 2.6 times the measured."}, "notes": ["BoltzTraP2 interpolated the bands from 6636 irreducible k-points. The sums over the Fermi surface are at 300 K, without spin–orbit coupling. The plasma frequency is Drude's, unscreened. All electrons are taken to have one mean free path λ, which isn't calculated. Correlations that make electrons heavier are left out."], "values": {"plasma_frequency_eV": 6.51, "rms_fermi_velocity_1e5_m_per_s": 5.12, "resistivity_times_mean_free_path_1e-16_ohm_m2": 6.33, "lowest_plasma_frequency_eV": 5.36, "highest_plasma_frequency_eV": 7.9, "resistivity_times_mean_free_path_along_best_axis_1e-16_ohm_m2": 4.36, "resistivity_times_mean_free_path_along_worst_axis_1e-16_ohm_m2": 9.27}, "structure": {"cell": {"a": 6.591, "b": 9.331, "c": 9.299}, "sites": [["Ta", "2a", 0, 0, 0], ["Ta", "2b", 0.5, 0, 0], ["Ta", "4e", 0.25, 0.25, 0], ["Ta", "4f", 0.25, 0.25, 0.5], ["Ta", "8n", 0, 0.2517, 0.2466], ["Ta", "8o", 0.246, 0, 0.2574], ["Nb", "2c", 0.5, 0, 0.5], ["Mo", "2d", 0, 0, 0.5]], "relaxed_in": "r²SCAN", "starting_structure": "a calculated one from the Alexandria database"}, "ground_state": {"method": "r²SCAN", "program": "dft", "energy_above_hull_meV_per_atom": 15, "magnetic_order": "none"}, "notes_on_the_results": {"notes": ["The plasma frequency is 7.90 eV along a, 6.00 along b and 5.36 along c, with a root mean square of 6.51. On their own k-mesh, these sums have 1.10 states per eV and atom at the Fermi level.", "The resistivity times λ is 4.36 × 10⁻¹⁶ Ω m² along a, 7.31 along b and 9.27 along c, with a harmonic mean of 6.33."]}, "run_times": {"this_property": ["r²SCAN single point with band energies, 20 runs (16 atoms, 144 k-points): from 11 s (bands at 55 k-points) to 1.9 min (bands at 830 k-points) on 16 vCPUs, summing to 18 min.", "BoltzTraP2, band interpolation and Boltzmann transport, 5 runs (16 atoms, 17 bands): from 7 s (55 irreducible k-points) to 40 s (2,316 irreducible k-points) on 4 vCPUs (Intel Xeon), summing to 85 s.", "BoltzTraP2, band interpolation and Boltzmann transport (16 atoms, 17 bands, 6,636 irreducible k-points): 2.3 min on 32 vCPUs (AMD EPYC).", "Together these used 6.0 vCPU-hours."]}}